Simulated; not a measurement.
{"formula": "Ag4HgGe2S7", "space_group": "Cc", "property": "point defect", "of": {"defect": "La on Hg's site"}, "method": {"name": "HSE06 supercell at one k-point, with the atoms held where r²SCAN left them after a search in PBEsol, and corrected for its size", "program": "VASP 6.6.1, with our DFT code for the band gap and the permittivities, and pydefect 0.10.1 for the correction", "known_error": "Twenty donors' levels were 0.13 eV from measured ones on average, but the eight deeper than 0.1 eV were 0.3 off and the worst 1.2."}, "notes": ["Charges from +1 to −1 were calculated, in a supercell of 84 atoms whose images lie 10.6 Å apart. There, at one mean-value k-point, away from Γ, VASP relaxed ten defect structures with PBEsol, and then, with r²SCAN, the best at each charge that the defect held. A relaxation stops, often at its first step in the second functional, once it is predicted to gain under 4 meV more in the first or 8 meV in the second, and that gain is counted. One that runs out of steps may have up to 50 meV left. The size correction (after Kumagai and Oba) uses a static permittivity of 11.6 to 14.5 by axis.", "VASP then ran HSE06 on three of the defect's structures and on the perfect cell, with the atoms held. Those are the states that were stable in r²SCAN or might become so, and the hybrid hasn't tested any other charge. The valence-band top is the perfect cell's highest level, moved by r²SCAN's step from its k-point to the true top, and the gap of 1.6 eV is HSE06's by our DFT code. These values leave out spin–orbit coupling, which hardly changes the ground state's gap.", "Where La has a partly filled d or f shell, its levels are less sure, since its structures and spins are r²SCAN's, and a hybrid too can misplace such a shell.", "This La has its usual valence at a charge of +1, so at −1 the last electrons may be trapped on the host's atoms beside it. Only the nearest neighbours are listed, so longer bonds may be left out.", "The remaining notes are on the crystal's structure and ground state.", "r²SCAN puts Cu's and Ag's filled d levels too high, so such a compound's gap is typically 0.6 to 1.1 eV too narrow, and can close."], "caution": "Some of these results are doubtful; see the notes after them.", "structure": {"cell": {"a": 17.621, "b": 6.818, "c": 10.585, "beta": 92.79}, "sites": [["Ag", "4a", 0, 0.1067, 0], ["Ag", "4a", 0.0644, 0.2815, 0.3645], ["Ag", "4a", 0.2144, 0.3136, 0.0716], ["Ag", "4a", 0.2775, 0.1711, 0.4555], ["Hg", "4a", 0.4293, 0.1648, 0.186], ["Ge", "4a", 0.1385, 0.179, 0.7119], ["Ge", "4a", 0.3487, 0.3291, 0.7844], ["S", "4a", 0.0495, 0.3299, 0.8215], ["S", "4a", 0.1074, 0.1254, 0.1683], ["S", "4a", 0.1638, 0.3384, 0.5404], ["S", "4a", 0.2439, 0.1703, 0.8556], ["S", "4a", 0.3147, 0.3594, 0.2522], ["S", "4a", 0.3902, 0.1855, 0.6122], ["S", "4a", 0.4342, 0.2882, 0.9418]], "relaxed_in": "r²SCAN", "starting_structure": "a calculated one from the Materials Project"}, "values": {"host_band_gap_eV": 1.62, "stable_charges": [1, -1], "further_charges_may_be_stable": true, "transition_levels": [{"charges": "+1/-1", "above_valence_band_eV": 1.54, "below_conduction_band_eV": 0.09}]}, "ground_state": {"method": "r²SCAN", "program": "our DFT code", "energy_above_hull_meV_per_atom": 3, "magnetic_order": "none"}, "notes_on_the_results": {"notes": ["As the Fermi level rises through the gap, the defect's charge goes from +1 to −1. (+1/−1) lies 1.54 eV above the valence-band top and 0.09 eV below the conduction-band bottom. It takes more than one electron at once, but there the charge 0 lies 0.07 eV higher by a hydrogen-like estimate, so near that a negative U isn't shown.", "Counting from the valence-band top, the study from r²SCAN's energies, in the same gap, has (+1/−1) at 1.45 eV.", "At a charge of +1, it has 4 S at 2.76 to 2.85 Å, where Hg had 4 S at 2.50 to 2.72 Å. At a charge of −1, it has 6 S at 2.80 to 3.27 Å, where Hg had 4 S at 2.50 to 2.72 Å, and lies 0.8 Å off the site, and one S atom has moved 1.2 Å towards the defect's site.", "The level (+1/−1) lies so near the conduction-band bottom that the charge −1 may not be stable."]}, "run_times": {"this_property": ["Our DFT code, HSE06 single point with band energies (28 atoms, 30 k-points, bands at 3 k-points): 9.1 min on 32 vCPUs (AMD EPYC).", "Our DFT code, r²SCAN single point with band energies (28 atoms, 30 k-points, bands at 4 k-points): 18 s on 16 vCPUs (AMD EPYC).", "Our DFT code, r²SCAN DFPT Γ-point phonons, permittivity and Born charges with their ground state (28 atoms, 45 k-points, 144-point k-mesh for the density and further k-points of its own for the field's response): 14 min on 16 vCPUs (AMD EPYC).", "Our DFT code, r²SCAN DFPT Γ-point phonons with their ground state (28 atoms, 162 k-points): 23 min on 16 vCPUs (AMD EPYC).", "pydefect, finite-size charge corrections, 14 runs: 2 to 5 s each on 4 vCPUs (AMD EPYC), summing to 44 s.", "Its runs, timed or not, include those on the perfect crystal, and the semilocal search for the defect's structures."]}}